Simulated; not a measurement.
{"series": "Permittivity and gap: perovskite SrTiO₃ with n times 1 Nd for Sr and 1 Al for Ti, with its cations in a quasi-random order, stress-free", "what_changes": "the share", "about": "These values are gathered from the members' own records, and the series may have further members that aren't given here. A pair of members is compared in the methods that have both. The methods disagree on it if two put it in opposite orders, each by more than any stated margin, and it's otherwise too close to tell if one is within that margin. Signs are counted likewise. A percentage is null where the mean size is within the margin. Agreement between methods doesn't show that they're right.", "quantities": [{"quantity": "1000 over the mean static permittivity", "methods_and_checks": [{"for": ["n = 0"], "about": "DFT in VASP at 0 K, in small ordered cells, from structures that the learned potential PET-MAD proposed. Each functional has its own relaxations. A ferroelectric cell's permittivity is that of one frozen domain. So a dopant or strain that makes it more polar can lower it here, and yet raise it at room temperature, by bringing the Curie point nearer. No such permittivity has a check against measurements. Of the checks against measurements that bear on such cells, r²SCAN+rVV10 passed 2 and missed 2, as the members' records say. Undoped SrTiO₃ is slightly ferroelectric here in r²SCAN+rVV10 and PBEsol, but not in the LDA, so a change that undoes this can raise its permittivity. The real crystal isn't polar even when cold, because of its ions' quantum motion, which is left out here."}, {"for": ["n = 1 in 8 formula units, Sr₇NdTi₇AlO₂₄", "n = 2 in 8 formula units, Sr₆Nd₂Ti₆Al₂O₂₄", "n = 3 in 8 formula units, Sr₅Nd₃Ti₅Al₃O₂₄", "n = 4 in 8 formula units, Sr₄Nd₄Ti₄Al₄O₂₄"], "about": "DFT in VASP at 0 K, in small ordered cells, from structures that the learned potential PET-MAD proposed. Each functional has its own relaxations. A ferroelectric cell's permittivity is that of one frozen domain. So a dopant or strain that makes it more polar can lower it here, and yet raise it at room temperature, by bringing the Curie point nearer. No such permittivity has a check against measurements. Of the checks against measurements that bear on such cells, r²SCAN+rVV10 passed 2 and missed 3, as the members' records say. It missed the check of changes with doping and alloying. A doped cell is one arrangement in one shape of cell, either of which can decide the sign of a change. Undoped SrTiO₃ is slightly ferroelectric here in r²SCAN+rVV10 and PBEsol, but not in the LDA, so a change that undoes this can raise its permittivity. The real crystal isn't polar even when cold, because of its ions' quantum motion, which is left out here."}, {"for": ["n = 6 in 8 formula units, Sr₂Nd₆Ti₂Al₆O₂₄"], "about": "DFT in VASP at 0 K, in small ordered cells, from structures that the learned potential PET-MAD proposed. Each functional has its own relaxations. A ferroelectric cell's permittivity is that of one frozen domain. So a dopant or strain that makes it more polar can lower it here, and yet raise it at room temperature, by bringing the Curie point nearer. No such permittivity has a check against measurements. Of the checks against measurements that bear on such cells, r²SCAN+rVV10 passed 2 and missed 1, as the members' records say. It missed the check of changes with doping and alloying. A doped cell is one arrangement in one shape of cell, either of which can decide the sign of a change. Undoped SrTiO₃ is slightly ferroelectric here in r²SCAN+rVV10 and PBEsol, but not in the LDA, so a change that undoes this can raise its permittivity. The real crystal isn't polar even when cold, because of its ions' quantum motion, which is left out here."}], "members": [{"member": "n = 0", "note": "By formal charges, its ions' shifts give a polarisation in µC/cm² of 8.6 in r²SCAN+rVV10, 13.5 in PBEsol and 0 in the LDA. Its own record lists a doubt.", "r²SCAN+rVV10": 1.5, "PBEsol": 3.1, "LDA": 1.5}, {"member": "n = 1 in 8 formula units, Sr₇NdTi₇AlO₂₄", "note": "By formal charges, its ions' shifts give a polarisation in µC/cm² of 4.5 in r²SCAN+rVV10, 6 in PBEsol and 3.8 in the LDA. Its own record lists a doubt.", "r²SCAN+rVV10": 5.3, "PBEsol": 4.7, "LDA": 6.7}, {"member": "n = 2 in 8 formula units, Sr₆Nd₂Ti₆Al₂O₂₄", "note": "As the cell repeats, its added Nd and Al atoms form endless rows of sites under 4 Å apart. By formal charges, its ions' shifts give a polarisation in µC/cm² of 2.8 in r²SCAN+rVV10, 4.2 in PBEsol and 2.3 in the LDA. Its own record lists a doubt.", "r²SCAN+rVV10": 5.4, "PBEsol": 6.9, "LDA": 6.5}, {"member": "n = 3 in 8 formula units, Sr₅Nd₃Ti₅Al₃O₂₄", "note": "As the cell repeats, its added Nd and Al atoms form endless sheets of sites under 4 Å apart. By formal charges, its ions' shifts give a polarisation in µC/cm² of 2.6 in r²SCAN+rVV10, 3 in PBEsol and 2.7 in the LDA. Its own record lists a doubt.", "r²SCAN+rVV10": 12.1, "PBEsol": 9.4, "LDA": 14.6}, {"member": "n = 4 in 8 formula units, Sr₄Nd₄Ti₄Al₄O₂₄", "note": "As the cell repeats, its added Nd and Al atoms form an endless network of sites under 4 Å apart. By formal charges, its ions' shifts give a polarisation in µC/cm² of 1 in r²SCAN+rVV10, 1.2 in PBEsol and 1.1 in the LDA.", "r²SCAN+rVV10": 24.2, "PBEsol": 22.0, "LDA": 25.6}, {"member": "n = 6 in 8 formula units, Sr₂Nd₆Ti₂Al₆O₂₄", "note": "As the cell repeats, its remaining Sr and Ti atoms form endless rows of sites under 4 Å apart.", "r²SCAN+rVV10": 35.3, "PBEsol": 31.4, "LDA": 35.9}], "agreement": {"margin": 0.5, "all methods": {"on_each_member's_sign": {"agree": 6, "disagree": 0}, "on_each_pair's_order": {"agree": 14, "disagree": 0, "too_close_to_tell": 1}}, "PBEsol against r²SCAN+rVV10": {"on_each_member's_sign": {"agree": 6, "disagree": 0}, "on_each_pair's_order": {"agree": 14, "disagree": 0, "too_close_to_tell": 1}, "mean_difference": -1.05, "mean_absolute_difference_as_percent_of_the_mean_size": 14.9, "mean_absolute_difference_in_changes_between_members_as_percent_of_their_mean_size": 17.9}, "LDA against r²SCAN+rVV10": {"on_each_member's_sign": {"agree": 6, "disagree": 0}, "on_each_pair's_order": {"agree": 14, "disagree": 0, "too_close_to_tell": 1}, "mean_difference": 1.17, "mean_absolute_difference_as_percent_of_the_mean_size": 8.4, "mean_absolute_difference_in_changes_between_members_as_percent_of_their_mean_size": 6.5}}}, {"quantity": "the permittivity between fields of ±1 MV/cm along the most polarisable axis", "methods_and_checks": [{"for": ["n = 0"], "about": "DFT in VASP at 0 K, in small ordered cells, from structures that the learned potential PET-MAD proposed. Each functional has its own relaxations. Of the checks against measurements that bear on such cells, r²SCAN+rVV10 passed none and missed 1, as the members' records say."}, {"for": ["n = 1 in 8 formula units, Sr₇NdTi₇AlO₂₄", "n = 2 in 8 formula units, Sr₆Nd₂Ti₆Al₂O₂₄", "n = 3 in 8 formula units, Sr₅Nd₃Ti₅Al₃O₂₄", "n = 4 in 8 formula units, Sr₄Nd₄Ti₄Al₄O₂₄"], "about": "DFT in VASP at 0 K, in small ordered cells, from structures that the learned potential PET-MAD proposed. Each functional has its own relaxations. Of the checks against measurements that bear on such cells, r²SCAN+rVV10 passed none and missed 1, as the members' records say. A doped cell is one arrangement in one shape of cell, either of which can decide the sign of a change."}, {"for": ["n = 6 in 8 formula units, Sr₂Nd₆Ti₂Al₆O₂₄"], "about": "DFT in VASP at 0 K, in small ordered cells, from structures that the learned potential PET-MAD proposed. Each functional has its own relaxations. For such cells it has no check against measurements. A doped cell is one arrangement in one shape of cell, either of which can decide the sign of a change."}], "members": [{"member": "n = 0", "note": "The field switches it in r²SCAN+rVV10 and PBEsol. Its own record lists a doubt.", "r²SCAN+rVV10": 239.0, "PBEsol": 267.0, "LDA": 195.0}, {"member": "n = 1 in 8 formula units, Sr₇NdTi₇AlO₂₄", "note": "Its own record lists a doubt.", "r²SCAN+rVV10": 137.0, "PBEsol": 149.0, "LDA": 116.0}, {"member": "n = 2 in 8 formula units, Sr₆Nd₂Ti₆Al₂O₂₄", "note": "As the cell repeats, its added Nd and Al atoms form endless rows of sites under 4 Å apart. The field switches it in r²SCAN+rVV10 and PBEsol. Its own record lists a doubt.", "r²SCAN+rVV10": 127.0, "PBEsol": 140.0, "LDA": 111.0}, {"member": "n = 3 in 8 formula units, Sr₅Nd₃Ti₅Al₃O₂₄", "note": "As the cell repeats, its added Nd and Al atoms form endless sheets of sites under 4 Å apart. Its own record lists a doubt.", "r²SCAN+rVV10": 95.1, "PBEsol": 110.0, "LDA": 83.8}, {"member": "n = 4 in 8 formula units, Sr₄Nd₄Ti₄Al₄O₂₄", "note": "As the cell repeats, its added Nd and Al atoms form an endless network of sites under 4 Å apart.", "r²SCAN+rVV10": 41.2, "PBEsol": 44.8, "LDA": 38.4}, {"member": "n = 6 in 8 formula units, Sr₂Nd₆Ti₂Al₆O₂₄", "note": "As the cell repeats, its remaining Sr and Ti atoms form endless rows of sites under 4 Å apart.", "r²SCAN+rVV10": 31.2, "PBEsol": 33.0, "LDA": 29.8}], "agreement": {"margin": 5.8, "all methods": {"on_each_member's_sign": {"agree": 6, "disagree": 0}, "on_each_pair's_order": {"agree": 14, "disagree": 0, "too_close_to_tell": 1}}, "PBEsol against r²SCAN+rVV10": {"on_each_member's_sign": {"agree": 6, "disagree": 0}, "on_each_pair's_order": {"agree": 15, "disagree": 0}, "mean_difference": 12.2, "mean_absolute_difference_as_percent_of_the_mean_size": 10.9, "mean_absolute_difference_in_changes_between_members_as_percent_of_their_mean_size": 12.2}, "LDA against r²SCAN+rVV10": {"on_each_member's_sign": {"agree": 6, "disagree": 0}, "on_each_pair's_order": {"agree": 14, "disagree": 0, "too_close_to_tell": 1}, "mean_difference": -16.1, "mean_absolute_difference_as_percent_of_the_mean_size": 14.4, "mean_absolute_difference_in_changes_between_members_as_percent_of_their_mean_size": 20.0}}}, {"quantity": "the gap, in eV", "methods_and_checks": [{"for": ["n = 0"], "about": "DFT in VASP at 0 K, in small ordered cells, from structures that the learned potential PET-MAD proposed. Each functional has its own relaxations, but for the hybrids and any G₀W₀, which are on the r²SCAN+rVV10 structures. Of the checks against measurements that bear on such cells, HSE06 passed 1 and missed none, as the members' records say."}, {"for": ["n = 1 in 8 formula units, Sr₇NdTi₇AlO₂₄", "n = 2 in 8 formula units, Sr₆Nd₂Ti₆Al₂O₂₄", "n = 3 in 8 formula units, Sr₅Nd₃Ti₅Al₃O₂₄", "n = 4 in 8 formula units, Sr₄Nd₄Ti₄Al₄O₂₄", "n = 6 in 8 formula units, Sr₂Nd₆Ti₂Al₆O₂₄"], "about": "DFT in VASP at 0 K, in small ordered cells, from structures that the learned potential PET-MAD proposed. Each functional has its own relaxations, but for the hybrids and any G₀W₀, which are on the r²SCAN+rVV10 structures. Of the checks against measurements that bear on such cells, HSE06 passed 1 and missed none, as the members' records say. A doped cell is one arrangement in one shape of cell, either of which can decide the sign of a change."}], "members": [{"member": "n = 0", "note": "Its own record lists a doubt.", "r²SCAN+rVV10": 2.38, "PBEsol": 2.12, "LDA": 1.98, "HSE06": 3.49, "dielectric-dependent hybrid": 3.42}, {"member": "n = 1 in 8 formula units, Sr₇NdTi₇AlO₂₄", "note": "Its own record lists a doubt.", "r²SCAN+rVV10": 2.38, "PBEsol": 2.06, "LDA": 2.01, "HSE06": 3.51, "dielectric-dependent hybrid": 3.51}, {"member": "n = 2 in 8 formula units, Sr₆Nd₂Ti₆Al₂O₂₄", "note": "As the cell repeats, its added Nd and Al atoms form endless rows of sites under 4 Å apart. Its own record lists a doubt.", "r²SCAN+rVV10": 2.32, "PBEsol": 2.01, "LDA": 1.97, "HSE06": 3.46, "dielectric-dependent hybrid": 3.51}, {"member": "n = 3 in 8 formula units, Sr₅Nd₃Ti₅Al₃O₂₄", "note": "As the cell repeats, its added Nd and Al atoms form endless sheets of sites under 4 Å apart. Its own record lists a doubt.", "r²SCAN+rVV10": 2.38, "PBEsol": 2.04, "LDA": 2.04, "HSE06": 3.53, "dielectric-dependent hybrid": 3.65}, {"member": "n = 4 in 8 formula units, Sr₄Nd₄Ti₄Al₄O₂₄", "note": "As the cell repeats, its added Nd and Al atoms form an endless network of sites under 4 Å apart.", "r²SCAN+rVV10": 2.85, "PBEsol": 2.53, "LDA": 2.53, "HSE06": 4.03, "dielectric-dependent hybrid": 4.23}, {"member": "n = 6 in 8 formula units, Sr₂Nd₆Ti₂Al₆O₂₄", "note": "As the cell repeats, its remaining Sr and Ti atoms form endless rows of sites under 4 Å apart.", "r²SCAN+rVV10": 3.24, "PBEsol": 2.92, "LDA": 2.93, "HSE06": 4.46, "dielectric-dependent hybrid": 4.78}], "agreement": {"margin": 0.02, "all methods": {"on_each_member's_sign": {"agree": 6, "disagree": 0}, "on_each_pair's_order": {"agree": 10, "disagree": 3, "too_close_to_tell": 2}}, "PBEsol against r²SCAN+rVV10": {"on_each_member's_sign": {"agree": 6, "disagree": 0}, "on_each_pair's_order": {"agree": 12, "disagree": 0, "too_close_to_tell": 3}, "mean_difference": -0.312, "mean_absolute_difference_as_percent_of_the_mean_size": 12.0, "mean_absolute_difference_in_changes_between_members_as_percent_of_their_mean_size": 7.2}, "LDA against r²SCAN+rVV10": {"on_each_member's_sign": {"agree": 6, "disagree": 0}, "on_each_pair's_order": {"agree": 11, "disagree": 0, "too_close_to_tell": 4}, "mean_difference": -0.348, "mean_absolute_difference_as_percent_of_the_mean_size": 13.4, "mean_absolute_difference_in_changes_between_members_as_percent_of_their_mean_size": 10.1}, "HSE06 against r²SCAN+rVV10": {"on_each_member's_sign": {"agree": 6, "disagree": 0}, "on_each_pair's_order": {"agree": 12, "disagree": 0, "too_close_to_tell": 3}, "mean_difference": 1.16, "mean_absolute_difference_as_percent_of_the_mean_size": 44.6, "mean_absolute_difference_in_changes_between_members_as_percent_of_their_mean_size": 11.8}, "dielectric-dependent hybrid against r²SCAN+rVV10": {"on_each_member's_sign": {"agree": 6, "disagree": 0}, "on_each_pair's_order": {"agree": 10, "disagree": 1, "too_close_to_tell": 4}, "mean_difference": 1.26, "mean_absolute_difference_as_percent_of_the_mean_size": 48.6, "mean_absolute_difference_in_changes_between_members_as_percent_of_their_mean_size": 55.4}}}]}